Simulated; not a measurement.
{"series": "GaN with 4 Mg on cation sites and 4 X on cation sites, in a cell of 48 formula units, as a film at +2% strain", "what_changes": "the element X", "about": "These values are gathered from the members' own records, and the series may have further members that aren't given here. A pair of members is compared in the methods that have both. The methods disagree on it if two put it in opposite orders, each by more than any stated margin, and it's otherwise too close to tell if one is within that margin. Signs are counted likewise. A percentage is null where the mean size is within the margin. Agreement between methods doesn't show that they're right.", "quantities": [{"quantity": "the wurtzite phase's gap, in eV", "methods_and_checks": ["DFT, from structures that the learned potential PET-MAD proposed. Each semilocal functional has its own relaxations, and any other method is a single point on those of r²SCAN+rVV10. A film is a bulk cell, strained from its own composition's stress-free wurtzite phase. The gap counts a defect's level. The nearest checks against measurements follow. The HSE06 gap, against AlScN, AlBN, AlYN and ZnMgO films: 12% off on 13 values (mark 10%); the changes are 39% off; 7 of 8 go the right way. This missed our marks."], "members": [{"member": "Ti", "r²SCAN+rVV10": 2.11, "r²SCAN": 2.12, "PBEsol": 1.8, "LDA": 1.79, "HSE06": 3.0}, {"member": "Zr", "r²SCAN+rVV10": 2.07, "r²SCAN": 2.07, "PBEsol": 1.62, "LDA": 1.81, "HSE06": 2.9}, {"member": "Hf", "r²SCAN+rVV10": 2.06, "r²SCAN": 2.06, "PBEsol": 1.6, "LDA": 1.81, "HSE06": 2.89}, {"member": "Si", "r²SCAN+rVV10": 2.14, "r²SCAN": 2.14, "PBEsol": 1.66, "LDA": 1.88, "HSE06": 3.01}], "agreement": {"margin": 0.03, "all methods": {"on_each_member's_sign": {"agree": 4, "disagree": 0}, "on_each_pair's_order": {"agree": 2, "disagree": 1, "too_close_to_tell": 3}}, "r²SCAN against r²SCAN+rVV10": {"on_each_member's_sign": {"agree": 4, "disagree": 0}, "on_each_pair's_order": {"agree": 4, "disagree": 0, "too_close_to_tell": 2}, "mean_difference": 0.0025, "mean_absolute_difference_as_percent_of_the_mean_size": 0.1, "mean_absolute_difference_in_changes_between_members_as_percent_of_their_mean_size": 10.7}, "PBEsol against r²SCAN+rVV10": {"on_each_member's_sign": {"agree": 4, "disagree": 0}, "on_each_pair's_order": {"agree": 4, "disagree": 0, "too_close_to_tell": 2}, "mean_difference": -0.425, "mean_absolute_difference_as_percent_of_the_mean_size": 20.3, "mean_absolute_difference_in_changes_between_members_as_percent_of_their_mean_size": 185.7}, "LDA against r²SCAN+rVV10": {"on_each_member's_sign": {"agree": 4, "disagree": 0}, "on_each_pair's_order": {"agree": 2, "disagree": 0, "too_close_to_tell": 4}, "mean_difference": -0.272, "mean_absolute_difference_as_percent_of_the_mean_size": 13.0, "mean_absolute_difference_in_changes_between_members_as_percent_of_their_mean_size": 75.0}, "HSE06 against r²SCAN+rVV10": {"on_each_member's_sign": {"agree": 4, "disagree": 0}, "on_each_pair's_order": {"agree": 4, "disagree": 0, "too_close_to_tell": 2}, "mean_difference": 0.855, "mean_absolute_difference_as_percent_of_the_mean_size": 40.8, "mean_absolute_difference_in_changes_between_members_as_percent_of_their_mean_size": 78.6}}}, {"quantity": "the barrier to uniform reversal by the layered hexagonal structure, in meV per formula unit", "methods_and_checks": ["DFT, from structures that the learned potential PET-MAD proposed. Each semilocal functional has its own relaxations, and any other method is a single point on those of r²SCAN+rVV10. A film is a bulk cell, strained from its own composition's stress-free wurtzite phase. A barrier is its top over the starting state, so it leaves out the larger climb from any lower structure on the way. Barriers have no measured values. The nearest checks against measurements follow, for r²SCAN+rVV10. The steepest slope of a uniform reversal's energy against its polarisation, in stress-free cells, against alloy films' coercive fields: 4.0 times as large on 9 values (mark 50%). This missed our marks. In clamped AlScN it's 6 times. Films switch by nuclei and moving walls. That slope's relative changes, against those of coercive fields: the changes are 39% off; 12 of 14 go the right way. This met our marks."], "members": [{"member": "Ti", "r²SCAN+rVV10": 355.2, "r²SCAN": 359.7, "PBEsol": 335.9, "LDA": 348.0, "HSE06": 365.1}, {"member": "Zr", "r²SCAN+rVV10": 339.8, "r²SCAN": 342.7, "PBEsol": 321.6, "LDA": 334.6, "HSE06": 346.0}, {"member": "Hf", "r²SCAN+rVV10": 342.7, "r²SCAN": 345.9, "PBEsol": 325.3, "LDA": 338.5, "HSE06": 351.7}, {"member": "Si", "r²SCAN+rVV10": 444.7, "r²SCAN": 446.8, "PBEsol": 420.1, "LDA": 435.9, "HSE06": 452.9}], "agreement": {"margin": 2.0, "all methods": {"on_each_member's_sign": {"agree": 4, "disagree": 0}, "on_each_pair's_order": {"agree": 6, "disagree": 0}}, "r²SCAN against r²SCAN+rVV10": {"on_each_member's_sign": {"agree": 4, "disagree": 0}, "on_each_pair's_order": {"agree": 6, "disagree": 0}, "mean_difference": 3.17, "mean_absolute_difference_as_percent_of_the_mean_size": 0.9, "mean_absolute_difference_in_changes_between_members_as_percent_of_their_mean_size": 2.3}, "PBEsol against r²SCAN+rVV10": {"on_each_member's_sign": {"agree": 4, "disagree": 0}, "on_each_pair's_order": {"agree": 6, "disagree": 0}, "mean_difference": -19.9, "mean_absolute_difference_as_percent_of_the_mean_size": 5.4, "mean_absolute_difference_in_changes_between_members_as_percent_of_their_mean_size": 6.9}, "LDA against r²SCAN+rVV10": {"on_each_member's_sign": {"agree": 4, "disagree": 0}, "on_each_pair's_order": {"agree": 6, "disagree": 0}, "mean_difference": -6.35, "mean_absolute_difference_as_percent_of_the_mean_size": 1.7, "mean_absolute_difference_in_changes_between_members_as_percent_of_their_mean_size": 4.8}, "HSE06 against r²SCAN+rVV10": {"on_each_member's_sign": {"agree": 4, "disagree": 0}, "on_each_pair's_order": {"agree": 6, "disagree": 0}, "mean_difference": 8.33, "mean_absolute_difference_as_percent_of_the_mean_size": 2.2, "mean_absolute_difference_in_changes_between_members_as_percent_of_their_mean_size": 3.6}}}, {"quantity": "the barrier on the lowest free path found, in meV per formula unit", "methods_and_checks": ["DFT, from structures that the learned potential PET-MAD proposed. Each semilocal functional has its own relaxations, and any other method is a single point on those of r²SCAN+rVV10. A film is a bulk cell, strained from its own composition's stress-free wurtzite phase. A barrier is its top over the starting state, so it leaves out the larger climb from any lower structure on the way. On a free path the rows of atoms needn't reverse in step, so its barrier depends on the cell's size. The main method is r²SCAN+rVV10. The other methods have only the saddle that is highest in the main one. Barriers have no measured values. The nearest checks against measurements follow, for r²SCAN+rVV10. The steepest slope of a uniform reversal's energy against its polarisation, in stress-free cells, against alloy films' coercive fields: 4.0 times as large on 9 values (mark 50%). This missed our marks. In clamped AlScN it's 6 times. Films switch by nuclei and moving walls. That slope's relative changes, against those of coercive fields: the changes are 39% off; 12 of 14 go the right way. This met our marks."], "members": [{"member": "Ti", "r²SCAN+rVV10": 92.8, "r²SCAN": 88.4, "PBEsol": 86.7, "LDA": 92.1, "HSE06": 86.6}, {"member": "Zr", "r²SCAN+rVV10": 93.7, "r²SCAN": 89.0, "PBEsol": 87.6, "LDA": 93.3, "HSE06": 87.0}, {"member": "Hf", "r²SCAN+rVV10": 93.7, "r²SCAN": 89.0, "PBEsol": 87.6, "LDA": 93.3, "HSE06": 87.3}, {"member": "Si", "r²SCAN+rVV10": 97.6, "r²SCAN": 92.8, "PBEsol": 91.7, "LDA": 97.5, "HSE06": 91.1}], "agreement": {"margin": 2.0, "all methods": {"on_each_member's_sign": {"agree": 4, "disagree": 0}, "on_each_pair's_order": {"agree": 3, "disagree": 0, "too_close_to_tell": 3}}, "r²SCAN against r²SCAN+rVV10": {"on_each_member's_sign": {"agree": 4, "disagree": 0}, "on_each_pair's_order": {"agree": 3, "disagree": 0, "too_close_to_tell": 3}, "mean_difference": -4.65, "mean_absolute_difference_as_percent_of_the_mean_size": 4.9, "mean_absolute_difference_in_changes_between_members_as_percent_of_their_mean_size": 8.3}, "PBEsol against r²SCAN+rVV10": {"on_each_member's_sign": {"agree": 4, "disagree": 0}, "on_each_pair's_order": {"agree": 3, "disagree": 0, "too_close_to_tell": 3}, "mean_difference": -6.05, "mean_absolute_difference_as_percent_of_the_mean_size": 6.4, "mean_absolute_difference_in_changes_between_members_as_percent_of_their_mean_size": 4.2}, "LDA against r²SCAN+rVV10": {"on_each_member's_sign": {"agree": 4, "disagree": 0}, "on_each_pair's_order": {"agree": 3, "disagree": 0, "too_close_to_tell": 3}, "mean_difference": -0.4, "mean_absolute_difference_as_percent_of_the_mean_size": 0.4, "mean_absolute_difference_in_changes_between_members_as_percent_of_their_mean_size": 12.5}, "HSE06 against r²SCAN+rVV10": {"on_each_member's_sign": {"agree": 4, "disagree": 0}, "on_each_pair's_order": {"agree": 3, "disagree": 0, "too_close_to_tell": 3}, "mean_difference": -6.45, "mean_absolute_difference_as_percent_of_the_mean_size": 6.8, "mean_absolute_difference_in_changes_between_members_as_percent_of_their_mean_size": 11.1}}}, {"quantity": "the polarisation that reverses by the layered hexagonal structure, in μC/cm²", "methods_and_checks": ["DFT, from structures that the learned potential PET-MAD proposed. Each semilocal functional has its own relaxations, and any other method is a single point on those of r²SCAN+rVV10. A film is a bulk cell, strained from its own composition's stress-free wurtzite phase. The nearest checks against measurements follow, for r²SCAN+rVV10. The polarisation, against the remanent one of AlScN, AlBN, AlYN, AlGdN, GaScN and ZnMgO films: 7% off on 15 values (mark 10%); the changes are 37% off; 6 of 6 go the right way. This met our marks."], "members": [{"member": "Ti", "r²SCAN+rVV10": 123.0, "r²SCAN": 122.8, "PBEsol": 122.7, "LDA": 124.9}, {"member": "Zr", "r²SCAN+rVV10": 117.3, "r²SCAN": 117.2, "PBEsol": 117.1, "LDA": 119.0}, {"member": "Hf", "r²SCAN+rVV10": 118.0, "r²SCAN": 117.9, "PBEsol": 117.8, "LDA": 119.9}, {"member": "Si", "r²SCAN+rVV10": 127.3, "r²SCAN": 126.9, "PBEsol": 127.0, "LDA": 129.4}], "agreement": {"margin": 0.3, "all methods": {"on_each_member's_sign": {"agree": 4, "disagree": 0}, "on_each_pair's_order": {"agree": 6, "disagree": 0}}, "r²SCAN against r²SCAN+rVV10": {"on_each_member's_sign": {"agree": 4, "disagree": 0}, "on_each_pair's_order": {"agree": 6, "disagree": 0}, "mean_difference": -0.2, "mean_absolute_difference_as_percent_of_the_mean_size": 0.2, "mean_absolute_difference_in_changes_between_members_as_percent_of_their_mean_size": 2.9}, "PBEsol against r²SCAN+rVV10": {"on_each_member's_sign": {"agree": 4, "disagree": 0}, "on_each_pair's_order": {"agree": 6, "disagree": 0}, "mean_difference": -0.25, "mean_absolute_difference_as_percent_of_the_mean_size": 0.2, "mean_absolute_difference_in_changes_between_members_as_percent_of_their_mean_size": 1.1}, "LDA against r²SCAN+rVV10": {"on_each_member's_sign": {"agree": 4, "disagree": 0}, "on_each_pair's_order": {"agree": 6, "disagree": 0}, "mean_difference": 1.9, "mean_absolute_difference_as_percent_of_the_mean_size": 1.6, "mean_absolute_difference_in_changes_between_members_as_percent_of_their_mean_size": 3.4}}}]}